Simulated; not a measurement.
{"formula": "Mg4Ta2O9", "space_group": "P-3c1", "property": "core-level shift in X-ray photoemission", "of": {"line": "Mg 2p", "reference": "magnesium, in space group 194"}, "method": {"name": "r²SCAN without spin–orbit coupling, with a core electron taken out of one atom in a supercell of 90 atoms, and the valence electrons relaxed (ΔSCF). Our own script subtracts the reference crystal's result", "program": "VASP 6.6.1, with our DFT code and pydefect 0.10.1 for a charged supercell's images", "known_error": "In our tests on 16 lines of oxides with a gap, 11 shifts were 0.4 to 1.5 eV above the measured ones, by 1.1 on average, and the others, which were Ti's and those of the narrow-gap Bi₂O₂Se, were up to 0.8 below them."}, "notes": ["The hole leaves the supercell charged. The screening part includes a correction of +0.52 eV for its periodic images, with the electrons' permittivity of 3.5 to 3.6 that our DFT code gives in r²SCAN.", "Where Mg is bonded to oxygen or fluorine, as here, its line is less sure than usual. In our tests on oxides, a second code's shifts differed from VASP's by 0.3 to 0.5 eV.", "Counted from the valence band's top, as the known error's measurements of such crystals are too, a shift tells as much of that top as of the atom's charge. Counted from the Fermi level, as most spectra are, the line would lie higher by up to that top's real distance from the conduction band. The top is r²SCAN's, whose error differs between kinds of state, so a small shift between two crystals with unlike tops may be the functional's.", "The sites of Mg are numbered as the structure lists them, and a value without a site is the mean over its atoms.", "A positive shift is a higher binding energy than the reference's. The initial-state part is from the level's depth in the ground state, and the screening part is positive where the hole is screened less well than in the reference. Satellites, vibrations and surfaces are left out.", "The level's depth is from the crystal's own cell, and the screening part from two runs of the supercell with the same settings, with the hole and without. There the hole's atom is a species of its own, and the others may have softer PAW files.", "The reference was calculated at its measured structure.", "The remaining notes are on the crystal's structure and ground state.", "In a wide-gap oxide of Ti, V, Nb, Ta, Mo or W, the gap in r²SCAN is typically 0 to 15% below the measured edge of absorption, by our tests."], "structure": {"cell": {"a": 5.155, "c": 14.029}, "sites": [["Mg", "4d", "1/3", "2/3", 0.0162], ["Mg", "4d", "1/3", "2/3", 0.3094], ["Ta", "4c", 0, 0, 0.1427], ["O", "6f", 0.2885, 0, 0.25], ["O", "12g", 0.0287, 0.3467, 0.9153]], "relaxed_in": "r²SCAN", "starting_structure": "a measured one from the Crystallography Open Database"}, "values": {"binding_energy_from_the_valence_band_top_eV": 47.64, "binding_energy_shift_eV": -1.86, "initial_state_part_eV": -4.09, "screening_part_eV": 2.22, "binding_energy_from_the_valence_band_top_by_site_eV": {"Mg1": 47.75, "Mg2": 47.53}, "binding_energy_shift_by_site_eV": {"Mg1": -1.75, "Mg2": -1.97}, "initial_state_part_by_site_eV": {"Mg1": -3.96, "Mg2": -4.21}, "screening_part_by_site_eV": {"Mg1": 2.21, "Mg2": 2.24}, "counted_from": "the valence band's top", "reference_counted_from": "the Fermi level"}, "ground_state": {"method": "r²SCAN", "program": "our DFT code", "energy_above_hull_meV_per_atom": 0, "magnetic_order": "none"}, "run_times": {"this_property": ["Our DFT code, r²SCAN DFPT permittivity and Born charges with their ground state (30 atoms, 36 k-points, 36-point k-mesh for the field's response in a reduced basis): 82 s on 16 vCPUs (AMD EPYC).", "pydefect, image-charge correction: 2 s on 4 vCPUs (AMD EPYC).", "Its runs, timed or not, include those on its reference."]}}